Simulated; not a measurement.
{"formula": "GeSe2", "space_group": "I-42d", "property": "a dopant's or impurity's charge states, levels and formation energy", "of": {"defect": "interstitial Fe"}, "series": ["Guests between the atoms in GeSe2 (I-42d)", "Fe between the atoms in different crystals"], "results": {"r²SCAN+rVV10": {"method": {"name": "r²SCAN+rVV10 supercell at one k-point, searched from several starting structures in PBEsol, corrected for its size, and set against HSE06's band edges, with the energies of the states that are stable or nearly so from a larger supercell of 96 atoms", "program": "VASP 6.6.1 for the supercells and the alignment of the band edges, and our DFT code for the host's permittivities, gap in HSE06 and competing phases, with our own scripts for the search, the relaxations and the size correction", "known_error": "As it's run here, against 10 measured levels of interstitials (all in Si or Ge), this method was 0.08 eV off on average, or 7% of the gap (18% at worst), where guessing mid-gap is 27% off. Any that it didn't find in the gap (2) count as at its edge. That passed our mark. The tests of the method as it's run here weren't blind: the calculation, and our rules for which values count, were refined after results on those cases had been seen, though nothing was fitted to them. Formation energies were checked only for 8 interstitial 3d metals in Si, and were 0.43 eV (16%) from measured ones on average, and mostly too low.", "formation_energies": "They are VASP's, all lowered by 0.01 eV, which is our DFT code's difference from it on single points at a charge of +1, each with its own elements. That is because VASP's PAW files here are lighter."}, "values": {"host_band_gap_in_HSE06_eV": 2.38, "stable_charges": null, "transition_levels": [{"charges": "+2/+1", "above_valence_band_eV": 0.69, "below_conduction_band_eV": 1.69}, {"charges": "+1/-1", "above_valence_band_eV": 1.8, "below_conduction_band_eV": 0.58}, {"charges": "-1/-2", "above_valence_band_eV": null, "below_conduction_band_eV": null}, {"charges": "-2/-4", "above_valence_band_eV": null, "below_conduction_band_eV": null}], "formation_energy_with_fermi_level_at_valence_band_top_eV": {"+3": -0.33, "+2": -0.83, "+1": -0.14, "0": 1.8, "-1": 3.45, "-2": null, "-3": 7.93, "-4": null}, "formation_energy_with_fermi_level_in_mid_gap_eV": 1.04, "growth_for_these_energies": {"favours_the_defect": "most", "chemical_potentials_from_elements_at_0_K_eV": {"Fe": -0.36}, "in_equilibrium_with": ["solid GeSe from Alexandria", "solid Fe₅Se₆ from our own calculations"]}, "unpaired_electrons": {"+2": 4, "+1": 3, "-1": 3, "-2": null, "-4": 4}}, "bader_charges": {"method": "Bader's partition of r²SCAN+rVV10's density in our DFT code, on VASP's structures and spins, in units of e. They are usually much smaller than formal charges.", "by_the_cell's_charge": {"+2": {"guest": 0.98, "nearest_neighbours": [{"element": "Se", "count": 4, "mean_charge": -0.58, "in_the_perfect_crystal": -0.5}]}, "+1": {"guest": 0.74, "nearest_neighbours": [{"element": "Se", "count": 4, "mean_charge": -0.56, "in_the_perfect_crystal": -0.5}]}, "−1": {"guest": 0.71, "nearest_neighbours": [{"element": "Se", "count": 4, "mean_charge": -0.59, "in_the_perfect_crystal": -0.5}]}, "−2": {"guest": 0.83, "nearest_neighbours": [{"element": "Ge", "count": 1, "mean_charge": 0.58, "in_the_perfect_crystal": 1.01}, {"element": "Se", "count": 4, "mean_charge": -0.63, "in_the_perfect_crystal": -0.5}]}, "−4": {"guest": 0.8, "nearest_neighbours": [{"element": "Ge", "count": 1, "mean_charge": 0.57, "in_the_perfect_crystal": 1.01}, {"element": "Se", "count": 4, "mean_charge": -0.66, "in_the_perfect_crystal": -0.5}]}}}, "second_code": {"method": "Our DFT code repeated the stable states in r²SCAN+rVV10 as single points on VASP's structures and spins, with its own PAW files and its own energies of the elements. It then searched each for a lower electronic state, with the spin free and the atoms held. The structures, the band edges, any change in a larger supercell and any hydrogen-like estimate are taken from the first calculation, so those aren't checked.", "levels_above_valence_band": {"(+2/+1)": {"VASP_eV": 0.69, "dft_eV": 0.71, "difference_as_percent_of_the_gap": 0.9}, "(+1/−1)": {"VASP_eV": 1.8, "dft_eV": 1.8, "difference_as_percent_of_the_gap": 0.2}}, "formation_energy_from_the_elements_in_mid_gap": {"VASP_eV": 0.69, "dft_eV": 0.68, "difference_as_percent": -1.4}, "search_by_charge": {"+2": "It found no state more than 0.05 eV lower.", "+1": "It found no state more than 0.05 eV lower.", "−1": "It found no state more than 0.05 eV lower.", "−2": "It found no state more than 0.05 eV lower.", "−4": "It found no state more than 0.05 eV lower."}}}, "HSE06": {"method": {"name": "HSE06 supercell at one k-point, with the atoms relaxed from where r²SCAN+rVV10 left them after a search in PBEsol, and also from where the other hybrid did, and corrected for its size, with r²SCAN+rVV10's changes of energy in a larger supercell of 96 atoms", "program": "Our DFT code, after the semilocal runs in VASP 6.6.1, with our own scripts for the search, the relaxations and the size correction", "known_error": "As it's run here, against 9 measured levels of interstitials (all in Si or Ge), this method was 0.13 eV off on average, or 12% of the gap (28% at worst), where guessing mid-gap is 26% off. Any that it didn't find in the gap (2) count as at its edge. That missed our pass mark, since it lacked over a fifth of the levels. It gave no value for 1 more. The tests of the method as it's run here weren't blind: the calculation, and our rules for which values count, were refined after results on those cases had been seen, though nothing was fitted to them."}, "values": {"host_band_gap_eV": 2.45, "stable_charges": null, "transition_levels": [{"charges": "+2/+1", "above_valence_band_eV": 1.06, "below_conduction_band_eV": 1.39}, {"charges": "+1/-1", "above_valence_band_eV": null, "below_conduction_band_eV": null}, {"charges": "-1/-2", "above_valence_band_eV": null, "below_conduction_band_eV": null}], "capture_of_a_carrier": {"charge_before": 2, "captures": "electron", "zero_phonon_line_eV": 1.39, "relaxation_energy_eV": 0.17, "mean_phonon_energy_meV": 24, "huang_rhys_factor": 7.0, "classical_barrier_to_nonradiative_capture_eV": 2.23, "emission_peak_if_radiative_eV": 1.22, "emission_width_at_300_K_eV": 0.23}}}, "DD-RSH-CAM": {"method": {"name": "DD-RSH-CAM supercell at one k-point, with the atoms relaxed from where r²SCAN+rVV10 left them after a search in PBEsol, and also from where the other hybrid did, and corrected for its size, with r²SCAN+rVV10's changes of energy in a larger supercell of 96 atoms", "program": "Our DFT code, after the semilocal runs in VASP 6.6.1, with our own scripts for the search, the relaxations and the size correction", "known_error": "As it's run here, against 9 measured levels of interstitials (all in Si or Ge), this method was 0.23 eV off on average, or 20% of the gap (54% at worst), and mostly too high, where guessing mid-gap is 26% off. Any that it didn't find in the gap (2) count as at its edge. That missed our pass mark, since it lacked over a fifth of the levels. It gave no value for 1 more. The tests of the method as it's run here weren't blind: the calculation, and our rules for which values count, were refined after results on those cases had been seen, though nothing was fitted to them."}, "values": {"host_band_gap_eV": 2.85, "stable_charges": null, "transition_levels": [{"charges": "+2/0", "above_valence_band_eV": 1.82, "below_conduction_band_eV": 1.03}, {"charges": "0/-2", "above_valence_band_eV": null, "below_conduction_band_eV": null}, {"charges": "-2/-4", "above_valence_band_eV": null, "below_conduction_band_eV": null}]}}}, "agreement": "This defect has no settled list of stable charges in r²SCAN+rVV10, HSE06 or DD-RSH-CAM, so the functionals aren't compared on those, or on whether it has donor or acceptor levels. The one level that can be compared is (+2/+1): r²SCAN+rVV10 and HSE06 put it 29% and 43% of the way up their gaps, and differ by 14% of the gap. Levels that aren't settled in r²SCAN+rVV10, HSE06 and DD-RSH-CAM are left out of this comparison, and may differ more. These results aren't independent: the hybrids start from r²SCAN+rVV10's structures and spins, or from each other's, and try no other charge, and r²SCAN+rVV10 takes HSE06's band edges. At a charge of 0 the two hybrids ended in different structures. Each tried the other's only where its notes say so, and no value of r²SCAN+rVV10's comes from either.", "formation_energy_from_the_elements_in_mid_gap": {"about": "The guest comes from its element at 0 K, and any atom that it replaces returns to its own, so no compound limits their chemical potentials. The Fermi level is in the middle of HSE06's gap, and each method has its own lowest charge there. The elements have r²SCAN's structures and magnetic orders in each method, but for weak moments and moves worth under 0.05 eV, and any change that r²SCAN found in a larger supercell is added in each. Unless it's noted otherwise, the r²SCAN and rev-vdW-DF2 values are VASP's, shifted by our DFT code's difference from it on single points in r²SCAN. The HSE06 value comes from the same code and supercells as its levels, with no dispersion forces. The rev-vdW-DF2 value comes from single points in VASP on r²SCAN's structures and spins, at each charge within 0.5 eV of the lowest in r²SCAN. HSE06's and rev-vdW-DF2's formation energies haven't been checked against measurements.", "r²SCAN+rVV10": {"program": "VASP, shifted towards our DFT code", "charge": 1, "energy_eV": 0.68}, "HSE06": {"no_value": "It isn't settled in this method."}, "rev-vdW-DF2": {"program": "VASP, shifted towards our DFT code", "charge": 1, "energy_eV": 0.73}, "agreement": {"on_the_sign": "they agree", "spread_eV": 0.05, "spread_as_percent_of_the_mean_size": 7}}, "explaining_quantities": {"about": "These are for the first supercell, and the charges that came out stable, except those whose energy is only an estimate. Each functional relaxes from the last one's structure, and stops once it's predicted to gain under 8 meV more (16 in r²SCAN, after its first step), so distances may be a few hundredths of an Å off its own minimum, or still the last one's. One k-point can split bonds that should be equal, by as much as 6% for a soft centre in a narrow gap, and so a splitting of that size doesn't show a real distortion. A guest's move off its site may be false too. Orbitals are Kohn–Sham ones at the supercell's one k-point, which misses the band edges, and count from that functional's own valence-band top with no correction for the cell's charge, so they aren't transition levels. The nearest atoms needn't all be bonded.", "host_band_edges_on_r²SCAN+rVV10's_structure_with_the_mean_potentials_aligned": {"r²SCAN+rVV10": {"valence_band_top_eV": 0.0, "conduction_band_bottom_eV": 1.8}, "HSE06": {"valence_band_top_eV": -0.28, "conduction_band_bottom_eV": 2.09}}, "host_static_permittivity_in_r²SCAN_principal_values": [9.4, 9.4, 10.5], "r²SCAN+rVV10": {"moments_and_shares": "within VASP's atomic spheres", "by_charge": {"+2": {"is_settled": false, "nearest_atoms_Å": {"Se": [2.46, 2.46, 2.47, 2.47]}, "largest_move_of_a_host_atom_Å": 0.15, "the_cell's_moment_μB": 4, "moment_on_the_guest_μB": 3.41, "highest_filled_orbital": {"eV": -0.08, "percent_on_the_guest": 74}, "lowest_empty_orbital": {"eV": 0.82, "percent_on_the_guest": 83}}, "+1": {"is_settled": false, "nearest_atoms_Å": {"Se": [2.42, 2.43, 2.43, 2.43]}, "largest_move_of_a_host_atom_Å": 0.17, "the_cell's_moment_μB": 3, "moment_on_the_guest_μB": 2.9, "highest_filled_orbital": {"eV": 0.93, "percent_on_the_guest": 80}, "lowest_empty_orbital": {"eV": 1.9, "percent_on_the_guest": 17}}, "-1": {"is_settled": false, "nearest_atoms_Å": {"Se": [2.33, 2.38, 2.41, 2.42]}, "largest_move_of_a_host_atom_Å": 0.71, "the_cell's_moment_μB": 3, "moment_on_the_guest_μB": 2.85, "highest_filled_orbital": {"eV": 1.1, "percent_on_the_guest": 55}, "lowest_empty_orbital": {"eV": 1.91, "percent_on_the_guest": 19}}, "-2": {"is_settled": false, "nearest_atoms_Å": {"Se": [2.37, 2.38, 2.49, 2.5], "Ge": [2.48]}, "largest_move_of_a_host_atom_Å": 0.79, "the_cell's_moment_μB": 4, "moment_on_the_guest_μB": 3.17, "highest_filled_orbital": {"eV": 0.91, "percent_on_the_guest": 13}, "lowest_empty_orbital": {"eV": 1.52, "percent_on_the_guest": 57}}, "-4": {"is_settled": false, "nearest_atoms_Å": {"Se": [2.35, 2.44, 2.44, 2.45], "Ge": [2.47]}, "largest_move_of_a_host_atom_Å": 0.97, "the_cell's_moment_μB": 4, "moment_on_the_guest_μB": 3.14, "highest_filled_orbital": {"eV": 0.86, "percent_on_the_guest": 14}, "lowest_empty_orbital": {"eV": 1.61, "percent_on_the_guest": 48}}}}, "HSE06": {"moments_and_shares": "Hirshfeld's and Voronoi's, in our DFT code", "by_charge": {"+2": {"is_settled": false, "nearest_atoms_Å": {"Se": [2.52, 2.52, 2.52, 2.52]}, "largest_move_of_a_host_atom_Å": 0.18, "the_cell's_moment_μB": 4, "moment_on_the_guest_μB": 3.64, "highest_filled_orbital": {"eV": -0.21, "percent_on_the_guest": 0}, "lowest_empty_orbital": {"eV": 2.07, "percent_on_the_guest": 56}}, "+1": {"is_settled": false, "nearest_atoms_Å": {"Se": [2.47, 2.48, 2.48, 2.48]}, "largest_move_of_a_host_atom_Å": 0.18, "the_cell's_moment_μB": 3, "moment_on_the_guest_μB": 2.93, "highest_filled_orbital": {"eV": 0.81, "percent_on_the_guest": 78}, "lowest_empty_orbital": {"eV": 2.65, "percent_on_the_guest": 4}}, "-1": {"is_settled": false, "nearest_atoms_Å": {"Se": [2.37, 2.41, 2.45, 2.46]}, "largest_move_of_a_host_atom_Å": 0.77, "the_cell's_moment_μB": 3, "moment_on_the_guest_μB": 2.89, "highest_filled_orbital": {"eV": 1.2, "percent_on_the_guest": 36}, "lowest_empty_orbital": {"eV": 2.63, "percent_on_the_guest": 4}}, "-2": {"is_settled": false, "nearest_atoms_Å": {"Se": [2.41, 2.41, 2.51, 2.58], "Ge": [2.54]}, "largest_move_of_a_host_atom_Å": 0.84, "the_cell's_moment_μB": 4, "moment_on_the_guest_μB": 3.42, "highest_filled_orbital": {"eV": 0.94, "percent_on_the_guest": 5}, "lowest_empty_orbital": {"eV": 2.38, "percent_on_the_guest": 14}}}}, "DD-RSH-CAM": {"moments_and_shares": "Hirshfeld's and Voronoi's, in our DFT code", "by_charge": {"+2": {"is_settled": false, "nearest_atoms_Å": {"Se": [2.55, 2.55, 2.56, 2.56]}, "largest_move_of_a_host_atom_Å": 0.2, "the_cell's_moment_μB": 4, "moment_on_the_guest_μB": 3.81, "highest_filled_orbital": {"eV": -0.22, "percent_on_the_guest": 0}, "lowest_empty_orbital": {"eV": 2.92, "percent_on_the_guest": 9}}, "0": {"is_settled": false, "nearest_atoms_Å": {"Se": [2.5, 2.56, 2.57, 2.59]}, "largest_move_of_a_host_atom_Å": 0.65, "the_cell's_moment_μB": 4, "moment_on_the_guest_μB": 3.8, "highest_filled_orbital": {"eV": 0.88, "percent_on_the_guest": 0}, "lowest_empty_orbital": {"eV": 2.92, "percent_on_the_guest": 8}}, "-2": {"is_settled": false, "nearest_atoms_Å": {"Se": [2.45, 2.45, 2.55, 2.63], "Ge": [2.61]}, "largest_move_of_a_host_atom_Å": 0.87, "the_cell's_moment_μB": 4, "moment_on_the_guest_μB": 3.69, "highest_filled_orbital": {"eV": 0.96, "percent_on_the_guest": 2}, "lowest_empty_orbital": {"eV": 2.91, "percent_on_the_guest": 4}}, "-4": {"is_settled": false, "nearest_atoms_Å": {"Se": [2.45, 2.48, 2.52, 2.53], "Ge": [2.65]}, "largest_move_of_a_host_atom_Å": 1.02, "the_cell's_moment_μB": 4, "moment_on_the_guest_μB": 3.68, "highest_filled_orbital": {"eV": 1.0, "percent_on_the_guest": 2}, "lowest_empty_orbital": {"eV": 2.92, "percent_on_the_guest": 3}}}}}, "structure": {"host": {"relaxed_in": "r²SCAN+rVV10", "relaxed_by": "our DFT code", "cell": {"a": 5.793, "c": 9.642}, "sites": [["Ge", "4a", 0, 0, 0], ["Se", "8d", 0.2477, 0.25, 0.125]], "starting_structure": "a calculated one from the Materials Project"}, "defect_in_r²SCAN+rVV10": {"supercell_vectors_Å": [[-11.586, 0.0, 0.0], [0.0, -11.586, 0.0], [-5.793, -5.793, 9.642]], "the_16_nearest_atoms_from_the_guest_by_charge_Å": {"+2, not settled": [["Se", 1.51, -1.42, -1.33], ["Se", -1.43, -1.49, 1.34], ["Se", 1.42, 1.51, 1.34], ["Se", -1.5, 1.44, -1.33], ["Ge", -0.07, -2.86, -2.52], ["Ge", 2.87, -0.05, 2.53], ["Ge", -2.87, 0.09, 2.53], ["Ge", 0.07, 2.89, -2.52], ["Ge", 2.9, -2.88, 0.07], ["Ge", -2.91, -2.88, -0.04], ["Ge", -2.88, 2.91, 0.05], ["Ge", 2.89, 2.91, -0.04], ["Se", -1.47, -1.39, -3.7], ["Se", 1.48, 1.42, -3.7], ["Se", 1.41, -1.47, 3.71], ["Se", -1.4, 1.49, 3.71]], "+1, not settled": [["Se", 1.36, 1.48, 1.35], ["Se", -1.37, -1.48, 1.35], ["Se", 1.48, -1.39, -1.33], ["Se", -1.48, 1.39, -1.34], ["Ge", -2.86, 0.04, 2.52], ["Ge", 2.85, -0.02, 2.53], ["Ge", -0.03, -2.87, -2.52], ["Ge", 0.03, 2.87, -2.51], ["Ge", 2.86, -2.86, 0.05], ["Ge", -2.86, -2.87, -0.02], ["Ge", 2.85, 2.88, 0.0], ["Ge", -2.86, 2.87, 0.04], ["Se", -1.46, -1.42, -3.71], ["Se", 1.47, 1.44, -3.72], ["Se", 1.43, -1.46, 3.75], ["Se", -1.43, 1.47, 3.75]], "-1, not settled": [["Se", -1.41, -1.19, 1.42], ["Se", 1.39, 1.31, 1.42], ["Se", -1.53, 1.31, -1.31], ["Se", 1.18, -1.58, -1.39], ["Ge", 2.7, -0.07, -2.49], ["Ge", -0.11, -2.77, 2.57], ["Ge", -0.17, 2.75, 2.6], ["Ge", -3.11, -0.3, -2.29], ["Ge", 2.73, 2.83, 0.07], ["Ge", 2.6, -2.97, 0.02], ["Ge", -2.97, 2.73, 0.05], ["Se", 1.22, 1.34, -3.69], ["Se", -1.63, -1.65, -3.58], ["Se", 4.09, 1.3, -1.15], ["Se", -1.57, 1.4, 3.93], ["Se", 1.37, -1.58, 3.99]], "-2, not settled": [["Se", -0.12, 2.36, -0.13], ["Se", -2.32, -0.4, -0.38], ["Ge", 2.37, 0.38, 0.63], ["Se", 0.64, -1.12, -2.13], ["Se", 0.51, -0.96, 2.25], ["Ge", 2.18, -2.67, -1.04], ["Ge", -0.94, 0.38, 3.55], ["Ge", -3.73, 0.65, 1.15], ["Ge", 1.66, 3.41, -1.2], ["Se", 0.55, -3.99, 0.09], ["Se", 3.76, -1.57, 0.32], ["Se", -2.46, 1.97, 2.65], ["Ge", -1.06, -2.59, -3.28], ["Se", 3.18, 1.89, -2.29], ["Se", -2.68, 2.11, -2.71], ["Se", 3.44, 1.88, 2.21]], "-4, not settled": [["Se", -0.25, 2.33, -0.16], ["Se", 0.42, -0.96, 2.2], ["Se", 0.91, -0.77, -2.13], ["Se", -2.26, -0.79, -0.52], ["Ge", 2.38, 0.38, 0.53], ["Ge", 2.07, -2.53, -1.12], ["Ge", -1.13, 0.32, 3.42], ["Ge", 1.49, 3.29, -1.34], ["Ge", -3.76, 0.37, 0.87], ["Se", 3.6, -1.68, 0.46], ["Se", 0.39, -3.98, -0.15], ["Se", -2.67, 1.82, 2.38], ["Se", 3.03, 1.77, -2.43], ["Ge", -1.46, -2.68, -3.03], ["Se", -2.78, 1.97, -2.78], ["Se", 3.44, 1.78, 2.2]]}}}, "notes": {"on all the methods": ["Charges from +4 to −4 were calculated, in a supercell of 48 atoms whose images lie 11.6 Å apart. There, at one mean-value k-point, away from Γ, VASP relaxed 168 defect structures with PBEsol, and then, with r²SCAN+rVV10, the best at each charge that the defect held. A relaxation stops, often at its first step in the second functional, once it is predicted to gain under 4 meV more in the first or 8 meV in the second (16 after its first step), and that gain is counted. One that runs out of steps may have up to 50 meV left. The size correction (after Kumagai and Oba) uses a static permittivity of 9.4 to 10.5 by axis. Of the structures in PBEsol, 96 began from random places, at charges of +3, +2, +1, 0, −1, −2, −3 and −4, and three of these came to no usable end. Where PBEsol left other forms near the best there, the lowest few were relaxed in r²SCAN+rVV10 too. Last, six in PBEsol began from the best structure of a nearby charge, which led to a lower state at a charge of −2. That stage, with its finds carried to nearby charges, lowered the first supercell's own state by 0.14 eV at −1 and 0.26 eV at −2. Since the first supercell's size can decide between close structures, three more of them, at charges of −1 and −4, were relaxed in r²SCAN+rVV10 in a larger one too. No clearly lower state came of that. Afterwards the best structure was relaxed again in r²SCAN+rVV10 with another net moment: 4 μB at 0 and 3 μB at −3. Such starting structures were picked by the spins that a hybrid or a second code had found in a first pass, by close d orbitals, or by the next charge's new spin. That gave a lower state, in the first supercell by 0.27 eV at 0 (from 2 to 4 μB) and 0.34 eV at −3 (from 1 to 3 μB).", "Only its likeliest places and some random ones were calculated, so a lower one may have been missed.", "A guest that takes a host atom's site, and leaves that atom between the others, can count as this defect too, but the search often misses such forms. The values aren't compared with those of the two as separate defects, which may cost less.", "Only the nearest neighbours are listed, so longer bonds may be left out.", "Every value leaves out spin–orbit coupling, which in r²SCAN+rVV10 narrows the host's gap by 0.06 eV (4%).", "The host was relaxed with its symmetry kept. On a coarser k-mesh that both codes took, VASP's gap with the supercell's PAW files differs from our DFT code's in HSE06 by +0.000 eV (+0.0%), and in DD-RSH-CAM by −0.019 eV (−0.7%).", "DD-RSH-CAM's share of exact exchange comes from the electronic permittivity in r²SCAN, and wasn't made self-consistent. Fitted to the screening in the random-phase approximation on r²SCAN's bands, its inverse range is 1.19 Å⁻¹.", "The search can still miss a lower structure. In 91 settled defects of a random sample, twelve further random starting structures at each charge that they held lowered the least energy at some Fermi level by over 0.1 eV in 11, in r²SCAN's first supercell. The median of those falls was 0.4 eV (17% of the gap), and the largest 1.9 eV. Counting unstable charges too, 27 of 424 states fell by over 0.1 eV. This record's values include no such further random structures.", "At a charge of −1 and −2, the search's last stage replaced its earlier state, for a gain of under 0.5 eV. That earlier state could still be the lower in a larger supercell or a hybrid.", "To scale any error here, 0.1 eV is 4.2% of this crystal's gap in HSE06. The tests and other runs of ours that the methods' notes cite mostly used earlier builds of the programs."], "on r²SCAN+rVV10": ["Aligned by the mean electrostatic potential, HSE06's valence-band top lies 0.28 eV below r²SCAN+rVV10's, and its conduction-band bottom 0.29 eV above r²SCAN+rVV10's, whose gap is 1.80 eV with the supercell's settings. Unless it is said below, a deep level stays put while those edges move, so its depth changes by that edge's shift.", "With r²SCAN+rVV10, VASP also relaxed the states that are stable or nearly so in a larger supercell, of 96 atoms whose images lie 15.1 Å apart, and corrected them likewise. That changed their energies by +0.03 eV at +2, 0.00 eV at +1, +0.04 eV at 0, +0.03 eV at −1, +0.03 eV at −2, +0.32 eV at −3 and +0.53 eV at −4. The results include those changes, while the structures and the relaxation that follows a capture are the first cell's. Any other charge takes the change of the nearest one that was repeated. Counting from the valence-band top, the first cell alone gave (+2/+1) at 0.71 eV; (+1/−1) at 1.78 eV; (−1/−3) at 2.09 eV; (−3/−4) at 2.15 eV. Not all of that is settled. A still larger cell might move (−2/−4) by up to as much again, either way.", "The level (+1/−1) takes more than one electron at once (negative U), and there the charge 0 lies 0.14 eV higher.", "At a charge of +2, with four unpaired electrons and 93% of the atoms' spin on one Fe, it has 4 Se at 2.46 Å. At a charge of +1, with three unpaired electrons and 97% of the atoms' spin on one Fe, it has 4 Se at 2.43 Å. At a charge of −1, with three unpaired electrons and 95% of the atoms' spin on one Fe, it has 4 Se at 2.33 to 2.42 Å, and one Se atom has moved 0.7 Å away from it. At a charge of −2, with four unpaired electrons and 87% of the atoms' spin on one Fe, it has 4 Se at 2.37 to 2.50 Å and 1 Ge at 2.48 Å, and 4 Se atoms have moved 0.6 to 0.8 Å off their sites. At a charge of −4, with four unpaired electrons and 87% of the atoms' spin on one Fe, it has 4 Se at 2.35 to 2.45 Å and 1 Ge at 2.47 Å, and 2 Se atoms have moved 0.9 to 1.0 Å off their sites.", "From its element at 0 K, whatever else that would form, it costs 0.36 eV less.", "At a charge of −1 the defect can capture a hole from the valence-band top, which frees 1.66 eV. Its luminescence isn't settled, since too much of its relaxation depends on how the final state lies in the supercell. The atoms then move, by 13.9 amu^½ Å in mass-weighted distance. Any error in HSE06's gap passes into these energies. The two charges' structures weren't found in matching places and orientations, and copies that are alike in the crystal can differ in energy in this supercell at its one k-point. So the final state was relaxed again from its copy nearest the initial structure, and ended 0.08 eV higher. This capture is at the level (0/−1), 1.66 eV above the valence-band top and 0.72 eV below the conduction-band bottom. That isn't among the levels above, since the state at a charge of 0 misses being stable by 0.14 eV where it comes nearest. In that state, with four unpaired electrons and 81% of the atoms' spin on one Fe, it has 4 Se at 2.42 to 2.45 Å.", "At a charge of −3 and −4 at least one starting structure didn't settle, or moved atoms too far out for this cell, and is left out. Where Fe has a partly filled d or f shell, its levels are less sure, since r²SCAN misplaces such a shell. The spin isn't settled, since in the first supercell, with two unpaired electrons the charge of −2 lies only about 0.01 eV higher than with four. At a charge of −4 even the tetrahedra far from the defect turn, though they keep their bonds, so the energy there depends more than usual on the cell's size. At a charge of −2 the search's last stage found a form 0.3 eV lower in PBEsol. It isn't counted, since it moved atoms too far out for this cell, may have distorted the crystal as a whole, or didn't settle in r²SCAN+rVV10, so such a state isn't ruled out, and the energy and levels at that charge may be off by as much. The search stops at a charge of −4, though the defect may have room for more electrons. So a level may be missing, and the formation energy too high where the Fermi level is high.", "At a charge of −2 a lower form was found that couldn't be counted, so its energy and levels aren't settled. A form at a charge of −2, which couldn't be counted, may leave −4 unstable, so the energy and levels at −4 aren't settled.", "These numbers aren't settled, and are only for information. The charges that came out stable are +2, +1, −1, −2 and −4. With the Fermi level at the valence-band top, the formation energy came out at 5.56 eV at a charge of −2 and 10.29 eV at −4. Counted from the valence-band top, the runs put the level (−1/−2) at 2.11 eV and the level (−2/−4) at 2.37 eV.", "With the Fermi level at the valence-band top, the formation energy is 1.74 eV at a charge of +4. By these runs that charge is never stable, and in a larger cell the defect may not keep it.", "With the Fermi level less than 0.41 eV above the valence-band top its energy is below zero, so it would form until it had pushed the Fermi level back.", "The size correction reaches 1.7 eV in the first supercell, so the energy at a charge of +3 is less sure.", "The chemical potentials rest on energies at 0 K in r²SCAN+rVV10, by our DFT code, of the elements, the host and any competing phases, each relaxed within its symmetry and searched for lower magnetic states in small cells. Those phases were picked from lists of known and predicted crystals by earlier calculations and learned potentials' estimates, so one may have been missed. Unmeasured cells that seem to be only the host with a little of the guest weren't counted.", "The potentials depend on a compound of which our lists have no measured structure. If it isn't really so stable, the defect would usually cost less."], "on HSE06": ["Our DFT code then relaxed the perfect cell and 18 of the defect's structures in HSE06, on the same lattice but without dispersion forces. The perfect cell's atoms moved by up to 0.02 Å, which gained 0.05 eV, and the defect's structures were given the same moves beforehand. The valence-band top and the gap of 2.44 eV are HSE06's by our DFT code for the crystal's own cell, whose atoms were relaxed likewise, but on a k-mesh and with its symmetry kept. That widened the gap by 0.07 eV.", "The study in r²SCAN has these doubts. At a charge of −2 a lower form was found that couldn't be counted, so its energy and levels aren't settled. A form at a charge of −2, which couldn't be counted, may leave −4 unstable, so the energy and levels at −4 aren't settled. The hybrid started only from its structures and what those became in the other hybrid, so a level beside a charge of −2 and −4 isn't settled here either.", "This hybrid lacks a form that a semilocal search found. A form at a charge of −2, which couldn't be counted, may leave −1 unstable, so the energy and levels at −1 aren't settled.", "At each structure's end our DFT code searched for a lower electronic state, with the net spin free. The atoms were held in that search, so it can miss a state that is lower only once they have moved. At a charge of +4 it found a state 1.62 eV lower, with a net moment of 4.0 μB, which isn't counted, since a carrier is in a band or a wide orbital there, which gains too much by exchange with itself in so small a cell. At a charge of +3 it found a state 0.09 eV lower, with a net moment of 3.0 μB, which isn't counted, since a carrier is in a band or a wide orbital there, which gains too much by exchange with itself in so small a cell.", "At a charge of +1 the defect was also relaxed from the structure and spin that it has in DD-RSH-CAM, which gave no clearly lower state that it holds tightly. At a charge of 0 the defect was also relaxed from the structure and spin that it has in DD-RSH-CAM, which gave no clearly lower state that it holds tightly. At a charge of −1 the defect was also relaxed from the structure and spin that it has in DD-RSH-CAM, which gave no clearly lower state that it holds tightly. At a charge of −3 the defect was also relaxed from the structure and spin that it has in DD-RSH-CAM, which gave no clearly lower state that it holds tightly.", "With r²SCAN+rVV10, VASP also relaxed the states that are stable or nearly so in a larger supercell, of 96 atoms whose images lie 15.1 Å apart, and corrected them likewise. That changed their energies by +0.03 eV at +2, 0.00 eV at +1, +0.04 eV at 0, +0.03 eV at −1, +0.03 eV at −2, +0.32 eV at −3 and +0.53 eV at −4. HSE06 wasn't run in that cell, and its energies at those charges are given the same changes. A still larger cell might move a level by up to as much again, either way. Any other charge takes the change of the nearest one that was repeated.", "As the Fermi level rises through the gap, the defect's charge seems to go from +2 to +1, then −1, then −2. (+2/+1) lies 1.06 eV above the valence-band top and 1.39 eV below the conduction-band bottom. (+1/−1) isn't settled, and came out 1.97 eV above the valence-band top and 0.47 eV below the conduction-band bottom. It takes more than one electron at once, but there the charge 0 lies 0.07 eV higher, so near that a negative U isn't shown. (−1/−2) isn't settled, and came out 1.98 eV above the valence-band top and 0.47 eV below the conduction-band bottom.", "Counting from the valence-band top, the study from r²SCAN+rVV10's energies, in HSE06's gap of 2.38 eV on r²SCAN's structure, has (+2/+1) at 0.68 eV; (+1/−1) at 1.80 eV; (−1/−2) at 2.11 eV; (−2/−4) at 2.37 eV. Not all of that study's levels are settled.", "At a charge of +2, with four unpaired electrons and 91% of the atoms' spin on one Fe, it has 4 Se at 2.52 Å. At a charge of +1, with three unpaired electrons and 96% of the atoms' spin on one Fe, it has 4 Se at 2.48 Å. At a charge of −1, with three unpaired electrons and 94% of the atoms' spin on one Fe, it has 4 Se at 2.37 to 2.46 Å, and one Se atom has moved 0.8 Å away from it. At a charge of −2, with four unpaired electrons and 85% of the atoms' spin on one Fe, it has 4 Se at 2.41 to 2.58 Å and 1 Ge at 2.54 Å, and 4 Se atoms have moved 0.7 to 0.8 Å off their sites.", "The defect's own relaxation in HSE06 gained 0.03 eV at +4, 0.03 eV at +3, 0.04 eV at +2, 0.04 eV at +1, 0.05 eV at 0, 0.04 eV at −1, 0.07 eV at −2, 0.33 eV at −3 and 0.08 eV at −4.", "At a charge of +2 the defect can capture an electron from the conduction-band bottom, which frees 1.39 eV. The atoms then move, by 2.2 amu^½ Å in mass-weighted distance, and give 0.17 eV to phonons, so the emission peaks at 1.22 eV. Of that relaxation, 0.08 eV is the correction for the cell's size, mostly for the ions' polarisation beyond it. The motion and its forces are only those within the cell. By the forces that set off that motion, the phonons' mean energy is 24 meV, and so the Huang–Rhys factor is 7.0. That makes the band 0.15 eV wide at half its height in the cold, and 0.23 eV at 300 K. The two states' parabolas cross 2.2 eV up, which is the classical barrier to capture without light. Any error in HSE06's gap passes into these energies. Stiff modes rule the phonons' mean energy, so the Huang–Rhys factor is a lower bound. This isn't the light of a transition within Fe's own d or f shells, which wasn't calculated. This hybrid's light, as it's calculated here, wasn't checked against measurement.", "At a charge of −3 and −4 at least one starting structure didn't settle, or moved atoms too far out for this cell, and is left out. Where Fe has a partly filled d or f shell, its levels are less sure, since its starting structures and spins come from semilocal functionals, and a hybrid too can misplace such a shell. At a charge of −2 even the tetrahedra far from the defect turn, though they keep their bonds, so the energy there depends more than usual on the cell's size. At a charge of −2 the search's last stage found a form 0.3 eV lower in PBEsol. It isn't counted, since it moved atoms too far out for this cell, may have distorted the crystal as a whole, or didn't settle in r²SCAN+rVV10, so such a state isn't ruled out, and the energy and levels at that charge may be off by as much.", "HSE06 often makes so wide a gap too narrow, by a few tenths of an eV or, in the widest, by over 2 eV, so levels may lie further from one edge or both than is given, and one just inside the true gap may be missed."], "on DD-RSH-CAM": ["Our DFT code then relaxed the perfect cell and 18 of the defect's structures in DD-RSH-CAM, on the same lattice but without dispersion forces. The perfect cell's atoms moved by up to 0.02 Å, which gained 0.07 eV, and the defect's structures were given the same moves beforehand. The valence-band top and the gap of 2.85 eV are DD-RSH-CAM's by our DFT code for the crystal's own cell, whose atoms were relaxed likewise, but on a k-mesh and with its symmetry kept. That widened the gap by 0.09 eV. DD-RSH-CAM's share of exact exchange falls from 100% at short range to 14% at long range, which is the inverse of the crystal's electronic permittivity, and is half way between at 0.4 Å.", "The study in r²SCAN has these doubts. At a charge of −2 a lower form was found that couldn't be counted, so its energy and levels aren't settled. A form at a charge of −2, which couldn't be counted, may leave −4 unstable, so the energy and levels at −4 aren't settled. The hybrid started only from its structures and what those became in the other hybrid, so a level beside a charge of −2 and −4 isn't settled here either.", "At each structure's end our DFT code searched for a lower electronic state, with the net spin free. The atoms were held in that search, so it can miss a state that is lower only once they have moved. At a charge of +3 it found a state 0.12 eV lower, with a net moment of 3.0 μB, which isn't counted, since a carrier is in a band or a wide orbital there, which gains too much by exchange with itself in so small a cell.", "At a charge of +1 the defect was also relaxed from the structure and spin that it has in HSE06, which gave no clearly lower state that it holds tightly. At a charge of 0 the defect was also relaxed from the structure and spin that it has in HSE06, which gave no clearly lower state that it holds tightly. At a charge of −1 the defect was also relaxed from the structure and spin that it has in HSE06, which gave no clearly lower state that it holds tightly. At a charge of −3 the defect was also relaxed from the structure and spin that it has in HSE06, which gave the state that counts, whose gain on relaxing is from there.", "With r²SCAN+rVV10, VASP also relaxed the states that are stable or nearly so in a larger supercell, of 96 atoms whose images lie 15.1 Å apart, and corrected them likewise. That changed their energies by +0.03 eV at +2, 0.00 eV at +1, +0.04 eV at 0, +0.03 eV at −1, +0.03 eV at −2, +0.32 eV at −3 and +0.53 eV at −4. DD-RSH-CAM wasn't run in that cell, and its energies at those charges are given the same changes. A still larger cell might move a level by up to as much again, either way. Any other charge takes the change of the nearest one that was repeated.", "As the Fermi level rises through the gap, the defect's charge seems to go from +2 to 0, then −2, then −4. (+2/0) lies 1.82 eV above the valence-band top and 1.03 eV below the conduction-band bottom. It takes more than one electron at once (negative U), and there the charge +1 lies 0.15 eV higher. (0/−2) isn't settled, and came out 2.29 eV above the valence-band top and 0.57 eV below the conduction-band bottom. It takes more than one electron at once (negative U), and there the charge −1 lies 0.31 eV higher. (−2/−4) isn't settled, and came out 2.84 eV above the valence-band top and 0.01 eV below the conduction-band bottom. It takes more than one electron at once, but there the charge −3 lies 0.04 eV higher, so near that a negative U isn't shown.", "Counting from the valence-band top, the study from r²SCAN+rVV10's energies, in HSE06's gap of 2.4 eV, has (+2/+1) at 0.68 eV; (+1/−1) at 1.80 eV; (−1/−2) at 2.11 eV; (−2/−4) at 2.37 eV. That puts (+2/+1) 1.69 eV, (+1/−1) 0.58 eV, (−1/−2) 0.27 eV and (−2/−4) 0.01 eV below HSE06's conduction-band bottom. Not all of that study's levels are settled.", "At a charge of +2, with four unpaired electrons and 95% of the atoms' spin on one Fe, it has 4 Se at 2.55 Å. At a charge of 0, with four unpaired electrons and 95% of the atoms' spin on one Fe, it has 4 Se at 2.50 to 2.59 Å. At a charge of −2, with four unpaired electrons and 92% of the atoms' spin on one Fe, it has 4 Se at 2.45 to 2.63 Å and 1 Ge at 2.61 Å, and 4 Se atoms have moved 0.7 to 0.9 Å off their sites. At a charge of −4, with four unpaired electrons and 92% of the atoms' spin on one Fe, it has 4 Se at 2.45 to 2.53 Å and 1 Ge at 2.65 Å, and 4 Se atoms have moved 0.8 to 1.0 Å off their sites.", "In DD-RSH-CAM some of the charge is in a band at a charge of +4, so that state is left out.", "The defect's own relaxation in DD-RSH-CAM gained 0.03 eV at +3, 0.13 eV at +2, 0.31 eV at +1, 0.87 eV at 0, 0.43 eV at −1, 0.21 eV at −2, 0.08 eV at −3 and 0.25 eV at −4.", "The following capture's numbers are only for information, and aren't settled, since one of its two states isn't counted as stable. At a charge of 0 the defect can capture a hole from the valence-band top, which frees 1.66 eV. The atoms then move, by 13.3 amu^½ Å in mass-weighted distance, and give 0.66 eV to phonons, so the emission peaks at 1.00 eV. Of that relaxation, 0.09 eV is the correction for the cell's size, mostly for the ions' polarisation beyond it. The motion and its forces are only those within the cell. By the forces that set off that motion, the phonons' mean energy is 17 meV, and so the Huang–Rhys factor is 39. That makes the band 0.25 eV wide at half its height in the cold, and 0.44 eV at 300 K. The two states' parabolas cross 0.38 eV up, which is the classical barrier to capture without light. Any error in DD-RSH-CAM's gap passes into these energies. The two charges' structures weren't found in matching places and orientations, and copies that are alike in the crystal can differ in energy in this supercell at its one k-point. So the final state was relaxed again from its copy nearest the initial structure, and ended 0.06 eV higher. The relaxation above is to the state as first found, and is unsure by at least that difference, which is 8% of it. This capture is at the level (+1/0), 1.66 eV above the valence-band top and 1.19 eV below the conduction-band bottom. That isn't among the levels above, since the state at a charge of +1 misses being stable by 0.15 eV where it comes nearest. In that state, with three unpaired electrons and 81% of the atoms' spin on one Fe, it has 4 Se at 2.47 to 2.57 Å.", "At a charge of −3 and −4 at least one starting structure didn't settle, or moved atoms too far out for this cell, and is left out. Where Fe has a partly filled d or f shell, its levels are less sure, since its starting structures and spins come from semilocal functionals, and a hybrid too can misplace such a shell. At a charge of −2 and −4 even the tetrahedra far from the defect turn, though they keep their bonds, so the energy there depends more than usual on the cell's size. At a charge of −2 the search's last stage found a form 0.3 eV lower in PBEsol. It isn't counted, since it moved atoms too far out for this cell, may have distorted the crystal as a whole, or didn't settle in r²SCAN+rVV10, so such a state isn't ruled out, and the energy and levels at that charge may be off by as much. That near the conduction-band bottom, and at so high a charge, (−2/−4) may not lie in the gap at all, given the error of the correction for the cell's size. The search stops at a charge of −4, though the defect may have room for more electrons. So a level may be missing where the Fermi level is high."]}, "run_times": ["HSE06 single point, with a search for lower states, in our DFT code, 2 runs (48 to 49 atoms): 265 to 365 s each on 8 vCPUs (AMD EPYC).", "HSE06 relaxation, with a search for lower states, in our DFT code, 20 runs (48 to 49 atoms): 195 to 8,290 s each on 8 vCPUs (AMD EPYC, Intel Xeon).", "HSE06 band edges of the host in our DFT code, 2 runs (6 atoms): 18 to 33 s each on 16 vCPUs (AMD EPYC, Intel Xeon).", "HSE06 relaxation of the host's own cell in our DFT code (6 atoms): 11 s on 8 vCPUs (AMD EPYC).", "DD-RSH-CAM single point, with a search for lower states, in our DFT code, 2 runs (48 to 49 atoms): 684 to 1,425 s each on 8 vCPUs (AMD EPYC, Intel Xeon).", "DD-RSH-CAM relaxation, with a search for lower states, in our DFT code, 21 runs (48 to 49 atoms): 345 to 15,357 s each on 8 vCPUs (AMD EPYC, Intel Xeon).", "DD-RSH-CAM band edges of the host in our DFT code, 2 runs (6 atoms): 20 to 39 s each on 16 vCPUs (AMD EPYC, Intel Xeon).", "DD-RSH-CAM relaxation of the host's own cell in our DFT code (6 atoms): 17 s on 8 vCPUs (AMD EPYC).", "HSE06 single point of a reference in our DFT code (1 atoms): 43 s on 8 vCPUs (AMD EPYC).", "r²SCAN+rVV10 single point, with a search for lower states, in our DFT code, 6 runs (48 to 49 atoms): 47 to 467 s each on 8 vCPUs (AMD EPYC, Intel Xeon).", "r²SCAN+rVV10 single point of a reference in our DFT code (1 atoms): 4 s on 8 vCPUs (AMD EPYC)."]}